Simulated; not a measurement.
{"formula": "C9H11ClN4", "space_group": "P-1", "property": "effective masses", "method": {"name": "r²SCAN+rVV10 without spin–orbit coupling or phonons, as the bare bands' conductivity masses, averaged over each edge's carriers at 300 K", "program": "The DFT code and BoltzTraP2 26.3.1"}, "notes": ["A carrier's mass is the harmonic mean over directions.", "The distance to the next band is the least at one k-point, among the states within 0.1 eV of the edge.", "A density-of-states mass gives the effective density of states at 300 K, and can lie under the conductivity mass where a band isn't parabolic.", "Values are capped at 50 mₑ. A heavier mass is only rough, and the interpolation's noise can make it far too light.", "Coordinates of k are in the reciprocal axes of the conventional cell.", "The remaining notes are on the crystal's structure and ground state.", "In a crystal of molecules, the gap in r²SCAN+rVV10 was typically 35 to 45% narrower than by G₀W₀ in our tests."], "values": {"electron_mass_mₑ": 9.6, "electron_masses_by_direction_mₑ": {"at 3° from b": 3.5, "at 14° from [10−1]": "over 50", "at 13° from [101]": "over 50"}, "electron_density_of_states_mass_mₑ": 9.9, "effective_density_of_conduction_states_at_300_K_per_cm3": 7.8e+20, "conduction_bottom_at": "zone-boundary point k = (0.5, −0.5, 0)", "distance_to_the_next_conduction_band_eV": 0.22, "hole_mass_mₑ": 13, "hole_masses_by_direction_mₑ": {"at 9° from [1−11]": 9.0, "at 23° from the normal to the ac plane": 10, "at 17° from a": "over 50"}, "hole_density_of_states_mass_mₑ": 11, "effective_density_of_valence_states_at_300_K_per_cm3": 9.2e+20, "valence_top_at": "near k = (0.25, 0.42, −0.26)", "distance_to_the_next_valence_band_eV": 0.0}, "structure": {"cell": {"a": 6.87, "b": 7.187, "c": 10.362, "alpha": 96.48, "beta": 106.86, "gamma": 93.19}, "sites": [["C", "2i", -0.0025, 0.2708, 0.1816], ["C", "2i", 0.1071, 0.5586, 0.7834], ["C", "2i", 0.3067, 0.8192, 0.2815], ["C", "2i", 0.3097, 0.3771, 0.1235], ["C", "2i", 0.335, 0.2873, 0.3469], ["C", "2i", 0.3479, 0.7171, 0.5057], ["C", "2i", 0.3534, 0.2005, 0.5532], ["C", "2i", 0.3679, 0.2153, 0.0385], ["C", "2i", 0.4316, 0.7801, 0.4073], ["H", "2i", 0.0386, 0.8466, 0.7689], ["H", "2i", 0.05, 0.7747, 0.928], ["H", "2i", 0.0712, 0.5234, 0.6732], ["H", "2i", 0.0595, 0.4364, 0.8242], ["H", "2i", 0.1966, 0.4552, 0.0595], ["H", "2i", 0.1828, 0.6971, 0.4836], ["H", "2i", 0.2337, 0.1192, 0.9826], ["H", "2i", 0.272, 0.5881, 0.8244], ["H", "2i", 0.4356, 0.269, 0.9652], ["H", "2i", 0.4422, 0.4759, 0.1771], ["H", "2i", 0.4785, 0.1362, 0.1035], ["N", "2i", 0.1983, 0.8498, 0.1788], ["N", "2i", 0.2192, 0.3125, 0.2237], ["N", "2i", 0.2381, 0.2332, 0.436], ["N", "2i", 0.4591, 0.6828, 0.6252], ["Cl", "2i", 0.231, 0.1274, 0.6656]], "relaxed_in": "r²SCAN+rVV10", "starting_structure": "a measured one from the Crystallography Open Database"}, "ground_state": {"method": "r²SCAN+rVV10", "program": "dft", "energy_above_hull_meV_per_atom": 252, "magnetic_order": "none"}, "notes_on_the_results": {"notes": ["Electrons, whose edge lies at the zone-boundary point k = (0.5, −0.5, 0): 3.54 mₑ at 3° from b, 53 at 14° from [10−1] and 82 at 13° from [101], with a harmonic mean of 9.57. Their density-of-states mass, with all bands and valleys, is 9.92 mₑ. At the edge's own wavevector, the next band lies 0.34 eV higher. Among the states within 0.1 eV of the edge, that vertical distance falls to about 0.22 eV.", "Holes, whose edge lies at a point near k = (0.25, 0.42, −0.26): 9.01 mₑ at 9° from [1−11], 10.5 at 23° from the normal to the ac plane and 51 at 17° from a, with a harmonic mean of 13.3. Their density-of-states mass, with all bands and valleys, is 11.1 mₑ. At the edge's own wavevector, the next band lies 0.13 eV lower. Among the states within 0.1 eV of the edge, that vertical distance falls to zero.", "The remaining notes are on the crystal's structure and ground state.", "Its volume ends 5% smaller than in the measured structure from which it began. The calculation leaves out thermal and zero-point expansion."], "on_the_method": {"known_error": "We have no test on crystals of molecules or on bands as narrow as its electrons' and holes', whose masses depend strongly on the functional, and whose real carriers often hop as small polarons."}}, "run_times": {"this_property": ["r²SCAN+rVV10 single point with band energies, 6 runs (50 atoms, 24 k-points): from 8 s (bands at 1 k-point) to 32 s (bands at 320 k-points) on 16 vCPUs (AMD EPYC), summing to 2.0 min.", "BoltzTraP2, band interpolation and Boltzmann transport (50 atoms, 6 bands, 363 irreducible k-points): 7 s on 4 vCPUs (AMD EPYC).", "Together these used 33 vCPU-minutes."]}}